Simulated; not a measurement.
{"formula": "CaLa2P", "space_group": "R-3m", "property": "plasma frequency and Fermi velocity", "method": {"name": "r²SCAN+rVV10", "program": "The DFT code and BoltzTraP2 26.3.1", "known_error": "In our tests on 28 metals, its plasma frequencies missed the measured ones by 13% in the median and were mostly too high, most of all in the magnets Fe and FeSn, at 1.7 and 2.6 times the measured."}, "notes": ["BoltzTraP2 interpolated the bands from 1500 irreducible k-points. The sums over the Fermi surface are at 300 K, without spin–orbit coupling. The plasma frequency is Drude's, unscreened. All electrons are taken to have one mean free path λ, which isn't calculated. Correlations that make electrons heavier are left out.", "These are the figures of the magnetic order that is given, and can change much with that order."], "caution": "The crystal's structure or ground state is in some doubt; see the notes after the results.", "values": {"plasma_frequency_eV": 1.83, "rms_fermi_velocity_1e5_m_per_s": 3.57, "resistivity_times_mean_free_path_1e-16_ohm_m2": 56.4, "lowest_plasma_frequency_eV": 0.25, "highest_plasma_frequency_eV": 2.24, "resistivity_times_mean_free_path_along_best_axis_1e-16_ohm_m2": 38.1, "resistivity_times_mean_free_path_along_worst_axis_1e-16_ohm_m2": null}, "structure": {"cell": {"a": 4.126, "c": 29.518}, "sites": [["Ca", "3a", 0, 0, 0], ["La", "6c", 0, 0, 0.2236], ["P", "3b", 0, 0, 0.5]], "relaxed_in": "r²SCAN+rVV10", "starting_structure": "a calculated one from the Alexandria database"}, "ground_state": {"method": "r²SCAN+rVV10", "program": "dft", "energy_above_hull_meV_per_atom": 61, "magnetic_order": "antiferromagnetic"}, "notes_on_the_results": {"notes": ["The plasma frequency is 2.24 eV in the ab plane and 0.25 along c, with a root mean square of 1.83. On their own k-mesh, these sums have 0.37 states per eV and atom at the Fermi level.", "The resistivity times λ is 38.1 × 10⁻¹⁶ Ω m² in the ab plane and 1600 along c, with a harmonic mean of 56.4. A product of over 999 isn't given as a value, since it is only rough, and the k-mesh's noise can make it far too low.", "The remaining notes are on the crystal's structure and ground state.", "Only some starts reach its moments, and DFT often gives such a metal moments that the real one lacks, so this one's may not be real."]}, "run_times": {"this_property": ["r²SCAN+rVV10 single point with band energies, 8 runs (8 atoms, 361 k-points, spin-polarised): from 13 s (bands at 32 k-points) to 1.8 min (bands at 320 k-points) on 16 vCPUs (Intel Xeon), summing to 8.4 min.", "BoltzTraP2, band interpolation and Boltzmann transport, 4 runs (8 atoms, 12 bands): from 4 s (32 irreducible k-points) to 15 s (1,500 irreducible k-points) on 4 vCPUs (AMD EPYC), summing to 28 s.", "Together these used 2.3 vCPU-hours."]}}